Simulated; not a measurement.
{"material": "amorphous Si₆₀Al₄₀ oxynitride with 33% N", "family": "silicate glasses and oxynitrides", "design": {"base": "Si", "second": "Al", "second_percent": 40, "third": null, "third_percent": 0, "fourth": null, "fourth_percent": 0, "nitrogen": 33}, "nominal_atomic_percent": {"Al": 15.72, "N": 20.03, "O": 40.67, "Si": 23.58}, "method": "One cell of this glass, which learned potentials quenched from the melt and DFT then relaxed. One cell's values scatter about the glass's. Springs kept the hot anions from pairing. So fast a quench leaves more disorder than a real glass has, and the composition may really crystallise or unmix. VASP then calculated the cells in r²SCAN+rVV10 at one k-point, without spin. A cell counts as relaxed if no force is over 0.15 eV/Å. A learned potential proposes how the ions follow a strain or a field, and directions in which it slides are pinned. That can leave one cell's modulus a fifth too high. The moduli are Voigt's averages, an upper bound. Neighbours are counted within 1.32 times the cation's usual distance to its three nearest anions, and their means are over the cations. The mean bond length averages each kind of bond's median. The formation energy is from the elements' crystals and molecules, whose runs had their own cutoff and k-meshes, with no correction. The electrons' responses are plain r²SCAN's. The spectrum is of independent electrons on a finer mesh, with the empty bands raised by HSE06's shift. Tauc's line is fitted where α is 30,000 to 200,000 per cm, and no gap is given where it ends well below the cells' lowest transitions. The index is at 633 nm, from ε∞ in a finite field, with that spectrum's dispersion.", "check_against_measurements": {"summary": "Against measurements on dense films and bulk glasses of oxides and oxynitrides, this method's mean error, and its root-mean-square error in a change, were: density 1% low and 5% (45 cases); Young's modulus 18% low and 21% (29 cases); index 1% high and 3% (34 cases); dielectric constant κ 3% low and 37% (76 cases); Tauc gap 13% low and 23% (31 cases, and 1 with no value). Over amorphous materials of all sorts, they were 1% high and 2% for 50 bond lengths, and 1% high and 13% for 53 coordination numbers. No formation energy or thermal conductivity was compared.", "properties": {"density": {"bar": "met", "least_change_taken_as_resolved": "12%"}, "Young's modulus": {"bar": "missed, with an error in a change of 21% (23% among films), against a bar of 11% and 64% for predicting no change", "least_change_taken_as_resolved": "26%"}, "refractive index": {"bar": "missed, with an error in a change of 4.1% among films, against a bar of 3.5% and 19% for predicting no change", "least_change_taken_as_resolved": "7%"}, "dielectric constant κ": {"bar": "missed, with an error in a change of 37% (45% among films), against a bar of 15% and 90% for predicting no change", "least_change_taken_as_resolved": "45%"}, "Tauc gap": {"bar": "missed, with an error in a change of 23%, against a bar of 9% and 39% for predicting no change", "least_change_taken_as_resolved": "26%"}, "mean bond length": {"bar": "missed, with an error in a change of 2.7% among films, against a bar of 2% and 22% for predicting no change", "least_change_taken_as_resolved": "4%"}, "mean coordination number": {"bar": "missed, with an error in a change of 13% (15% among films), against a bar of 10% and 69% for predicting no change", "least_change_taken_as_resolved": "17%"}}}, "atoms_in_the_cell": {"Al": 16, "N": 20, "O": 40, "Si": 23}, "density_g_per_cm3": 2.792, "youngs_modulus_gpa": 143.831, "mean_coordination": 3.974, "mean_bond_length_angstrom": 1.729, "formation_energy_ev_per_atom": -2.318, "static_dielectric_constant": 6.589, "refractive_index": 1.728, "tauc_gap_ev": 5.31, "bulk_modulus_gpa": 99.771, "shear_modulus_gpa": 57.088, "electronic_dielectric_constant": 2.929, "hse06_gap_between_levels_at_gamma_ev": 4.173, "failures": [], "structure_from_the_learned_potential": {"cubic_cell_side_angstrom": 10.594, "positions_angstrom": {"Al": [[6.91, 6.26, 3.495], [0.342, 5.607, 10.249], [6.248, 1.897, 9.592], [10.165, 1.03, 8.742], [8.399, 0.438, 1.972], [6.497, 4.42, 8.775], [4.102, 7.339, 2.466], [8.814, 3.203, 10.502], [8.276, 7.045, 9.535], [4.436, 7.637, 10.159], [7.685, 8.196, 6.73], [3.701, 0.048, 5.408], [8.015, 2.435, 7.4], [2.439, 8.1, 4.836], [2.704, 3.447, 4.743], [8.612, 5.79, 1.578]], "N": [[8.335, 2.339, 1.639], [1.088, 9.171, 10.416], [8.01, 5.495, 8.617], [1.3, 4.791, 4.718], [0.549, 7.793, 4.871], [2.804, 2.792, 1.004], [9.178, 3.744, 4.158], [0.273, 3.131, 2.52], [2.199, 3.238, 6.494], [4.087, 7.306, 8.449], [7.904, 7.234, 0.692], [5.735, 8.835, 10.527], [9.02, 9.302, 6.018], [6.88, 3.481, 10.452], [8.387, 7.64, 3.627], [7.219, 4.908, 2.329], [1.356, 0.5, 1.921], [5.934, 7.78, 2.809], [9.062, 0.822, 3.697], [5.496, 2.558, 2.287]], "O": [[2.778, 8.668, 1.807], [0.682, 8.325, 7.516], [3.364, 4.725, 9.496], [2.626, 2.208, 8.934], [9.051, 6.917, 6.629], [3.059, 0.723, 6.801], [6.776, 2.816, 4.68], [10.102, 7.17, 9.451], [6.442, 2.738, 8.044], [9.007, 2.413, 8.873], [4.813, 1.523, 10.395], [7.122, 0.387, 9.439], [1.428, 6.55, 0.631], [7.549, 8.407, 8.559], [9.496, 10.226, 0.978], [0.243, 8.257, 2.275], [3.651, 8.81, 6.066], [7.053, 5.508, 5.028], [2.514, 5.768, 7.086], [0.6, 1.298, 7.43], [7.036, 9.969, 4.647], [7.222, 9.686, 2.062], [2.453, 2.133, 3.615], [4.831, 1.082, 4.624], [5.331, 9.649, 7.976], [2.704, 9.826, 4.084], [4.278, 6.645, 0.917], [0.006, 5.008, 7.276], [9.467, 4.853, 0.362], [3.273, 6.976, 3.881], [9.752, 9.919, 8.833], [6.048, 7.782, 6.366], [4.375, 3.773, 4.468], [4.011, 0.394, 1.993], [10.105, 5.889, 2.877], [8.325, 4.01, 6.544], [0.294, 1.375, 10.295], [8.281, 1.179, 6.338], [5.21, 5.049, 7.813], [0.979, 4.077, 9.842]], "Si": [[6.822, 3.425, 1.604], [10.114, 7.487, 3.511], [1.677, 2.221, 2.197], [9.019, 5.363, 7.31], [9.366, 2.414, 3.103], [2.116, 1.852, 7.42], [4.282, 1.859, 1.26], [6.698, 8.264, 1.19], [3.758, 5.611, 8.166], [6.448, 9.565, 9.162], [7.731, 4.069, 4.945], [0.07, 4.453, 3.658], [1.345, 8.062, 1.099], [2.688, 10.241, 2.491], [8.485, 0.115, 5.172], [7.165, 8.837, 3.528], [1.414, 4.709, 6.447], [0.394, 0.042, 0.585], [5.281, 2.518, 4.046], [4.749, 8.302, 7.207], [2.452, 3.421, 9.98], [10.257, 8.2, 6.24], [0.156, 8.696, 9.04]]}}, "structure_relaxed_by_dft": {"cubic_cell_side_angstrom": 10.591, "positions_angstrom": {"Al": [[6.893, 6.266, 3.515], [0.329, 5.605, 10.252], [6.254, 1.896, 9.595], [10.164, 1.038, 8.747], [8.385, 0.452, 1.971], [6.487, 4.419, 8.761], [4.099, 7.333, 2.467], [8.804, 3.212, 10.507], [8.273, 7.048, 9.536], [4.465, 7.587, 10.146], [7.692, 8.201, 6.729], [3.707, 0.035, 5.408], [8.017, 2.436, 7.4], [2.443, 8.093, 4.844], [2.7, 3.448, 4.731], [8.607, 5.804, 1.593]], "N": [[8.329, 2.349, 1.64], [1.084, 9.163, 10.422], [7.997, 5.499, 8.611], [1.312, 4.801, 4.694], [0.556, 7.789, 4.871], [2.8, 2.785, 0.991], [9.188, 3.752, 4.165], [0.271, 3.13, 2.514], [2.182, 3.233, 6.475], [4.085, 7.295, 8.436], [7.91, 7.243, 0.694], [5.729, 8.823, 10.524], [9.03, 9.301, 6.014], [6.867, 3.493, 10.451], [8.382, 7.642, 3.619], [7.211, 4.915, 2.348], [1.35, 0.492, 1.93], [5.928, 7.79, 2.814], [9.05, 0.828, 3.694], [5.485, 2.562, 2.292]], "O": [[2.777, 8.66, 1.815], [0.695, 8.324, 7.523], [3.365, 4.722, 9.482], [2.624, 2.211, 8.919], [9.059, 6.924, 6.634], [3.041, 0.706, 6.793], [6.786, 2.818, 4.666], [10.1, 7.16, 9.446], [6.444, 2.732, 8.045], [9.003, 2.417, 8.883], [4.822, 1.513, 10.396], [7.126, 0.384, 9.441], [1.431, 6.539, 0.628], [7.549, 8.407, 8.554], [9.483, 10.234, 0.981], [0.249, 8.251, 2.275], [3.655, 8.807, 6.063], [7.062, 5.517, 5.047], [2.513, 5.765, 7.067], [0.589, 1.304, 7.425], [7.036, 9.971, 4.66], [7.214, 9.694, 2.065], [2.462, 2.139, 3.6], [4.841, 1.073, 4.633], [5.326, 9.644, 7.974], [2.712, 9.819, 4.088], [4.292, 6.625, 0.925], [0.003, 5.009, 7.255], [9.452, 4.858, 0.37], [3.289, 6.973, 3.893], [9.752, 9.923, 8.836], [6.056, 7.792, 6.35], [4.379, 3.766, 4.493], [4.006, 0.391, 1.996], [10.09, 5.893, 2.873], [8.328, 4.005, 6.548], [0.306, 1.372, 10.295], [8.285, 1.179, 6.342], [5.204, 5.03, 7.781], [0.97, 4.078, 9.834]], "Si": [[6.809, 3.439, 1.61], [10.109, 7.494, 3.516], [1.673, 2.219, 2.187], [9.014, 5.367, 7.308], [9.363, 2.421, 3.108], [2.11, 1.853, 7.406], [4.28, 1.855, 1.258], [6.697, 8.268, 1.192], [3.754, 5.602, 8.144], [6.444, 9.56, 9.162], [7.736, 4.073, 4.947], [0.08, 4.458, 3.645], [1.348, 8.052, 1.098], [2.685, 10.234, 2.496], [8.497, 0.116, 5.176], [7.16, 8.841, 3.536], [1.409, 4.709, 6.424], [0.39, 0.036, 0.59], [5.284, 2.515, 4.052], [4.753, 8.295, 7.2], [2.445, 3.42, 9.971], [10.269, 8.206, 6.241], [0.157, 8.696, 9.044]]}}, "run_times": ["melt and quench on the learned potential PET-MAD-S 1.6 (with VASP's single points, to correct its pressure), 6 runs (99 to 102 atoms): 3,871 to 6,408 s each on 4 vCPUs (AMD EPYC, Intel Xeon).", "r²SCAN+rVV10 relaxation in VASP, 6 runs (99 to 102 atoms): 283 to 392 s each on 16 vCPUs (AMD EPYC, Intel Xeon).", "r²SCAN response to a field in VASP, 4 runs (99 to 102 atoms): 659 to 990 s each on 16 vCPUs (AMD EPYC).", "r²SCAN+rVV10 force constants in VASP, 4 runs (99 to 102 atoms): 364 to 575 s each on 16 vCPUs (AMD EPYC, Intel Xeon).", "r²SCAN+rVV10 elastic constants in VASP, 5 runs (99 to 102 atoms): 620 to 803 s each on 16 vCPUs (AMD EPYC, Intel Xeon).", "HSE06 levels in VASP, 4 runs (99 to 102 atoms): 116 to 157 s each on 16 vCPUs (AMD EPYC).", "r²SCAN optical spectrum in VASP, 4 runs (99 to 102 atoms): 361 to 1,024 s each on 16 vCPUs (AMD EPYC).", "r²SCAN+rVV10 elastic constants in VASP, with no result: 1,031 s on 16 vCPUs (AMD EPYC)."]}